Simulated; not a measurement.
{"property": "core-level binding energies and their shifts (XPS)", "surface": "bare Pt(111)", "species": "What this step leaves on the surface.", "step": "Further dissociation, on bare Pt(111): first MoO₂Cl₂ dissociates at its bond to Cl; and in this step the fragment gives Cl to the face", "equation": "MoO₂Cl* → MoO₂* + Cl*", "notation": "A star marks what is bound to the surface.", "molecules": ["MoO₂Cl₂, dichlorodioxomolybdenum"], "structure_from": "r²SCAN+rVV10 in our DFT code relaxed it, after a search with a learned potential. In that functional the step's energy is +0.46 eV, where a negative one is downhill. That doesn't show that the step occurs, and the product may have lower forms.", "series": ["Core levels after a step on several surfaces: first MoO₂Cl₂ dissociates at its bond to Cl; and in this step the fragment gives Cl to the face, changing the surface", "Core levels after a step on bare Pt(111): first a precursor of Mo dissociates at its bond to Cl; and in this step the fragment gives Cl to the face, changing the rest of the precursor", "Core levels after a step on bare Pt(111): MoO₂Cl₂ loses one Cl after another, the first as it arrives from the gas, changing the number of ligands already lost"], "slab": "The slab was cut from the bulk crystal, with 4 atomic layers. The lowest 2 are held at the bulk's places. Here its cell has 64 Pt, Mo, 2 O and 2 Cl in all, on 1.07 nm², which makes 0.94 of the added species per nm².", "definition": "A binding energy is the energy that takes one electron out of that atom's core shell, with the other electrons relaxed and the nuclei held, as in the main line of an X-ray photoelectron spectrum (XPS). It counts from the Fermi level. For a shift from a gas, the clean face's work function is added. A shift is this line less the other, so that a positive one is a higher binding energy. Its initial-state part is the change in the depth of the shell's Kohn–Sham level without a hole, and its final-state part is the rest, which is negative where the hole is better screened. Satellites, multiplets and vibrations are left out.", "method": "Plane-wave PAW DFT in VASP 6.6.1, in r²SCAN, RPBE and PBEsol, all on that one structure, with a cutoff of 450 eV, real-space projectors, Gaussian smearing of 0.15 eV, a Γ-centred 3×3 mesh, and the Coulomb kernel cut off across the vacuum. The PAW files are Pt, Mo_sv, O and Cl_GW. Each energy is the difference of two self-consistent total energies, with and without the hole (ΔSCF). The hole is spherical and has no spin, and the rest of the core is frozen. The runs have no spin. The electron goes to the Fermi level. Our own classical correction, for a charge and its mirror image with the calculated dipole, takes out the repulsion of the hole's periodic images. Charges are Bader's, from critic2, and count the hole's own. They're only a rough guide to a shift, since a hole makes its atom's basin swell, and the border between two atoms of one element moves easily. So a species' gain of Bader electrons overstates what the hole draws from the slab, most of all where its atom is bonded to the surface. A bond here is a distance within about 0.4 Å of the sum of two covalent radii.", "scale": "The calculation gives only differences, so each functional is made to match one measured line of each element, which no shift depends on: Mo 3d5/2 at 227.9 eV from the Fermi level in molybdenum (as given by the X-Ray Data Booklet); Cl 2p3/2 at 207.39 eV in HCl gas (as given by Beach, 1985); O 1s at 539.9 eV in H2O gas (as given by Ozaki et al., 2016); Pt 4f7/2 at 71.07 eV from the Fermi level in platinum (as given by NIST Technical Note 1289).", "known_errors": "Our lab check was on faces of metals, clean and with atoms or small molecules. r²SCAN missed 19 measured shifts of the substrate's own top atoms by 0.07 eV on average, or 20% of their mean size (RPBE by 0.06 eV and PBEsol by 0.06 eV), and by 0.1 at most, and had the right sign in 15 of the 15 of 0.2 eV or more. It missed 34 binding energies by 0.20 eV on average, or 0.05% (RPBE by 0.26 eV and PBEsol by 0.27 eV), and by 0.7 at most. In a change of those from one species or surface to another it missed by 0.29 eV, or 23% of the changes' mean size. That met our own marks. It had no case like this one, with such a species on this sort of substrate, so these values' errors may be larger. A transition metal's own line in a compound is less sure: r²SCAN missed 6 measured shifts of Ti, Cr, Fe and Co between gases by 0.45 eV on average, or 18% (HSE06 by 0.30 eV). The scale of Mo is set in a metallic crystal, and carries over to other materials less well. On such scales r²SCAN's binding energies of gases were off from measurements by -0.1 to +0.1 eV for Sn, -1.2 to -0.3 eV for Ti, -1.1 to -0.3 eV for Cr, +0.3 to +0.4 eV for Fe and +0.2 to +0.9 eV for Co (at most 0.3%), and no other element was tested. A distance between such a line and another element's has that error too, and shifts between like compounds should be surer. On the molecules by which we chose the PAW files, r²SCAN's shifts differed on average from those of all-electron PySCF, whose whole core relaxes, by 0.17 eV for Mo (3%; 4 molecules; 0.04 eV in the final-state part alone), 0.09 eV for Cl (3%; 7 molecules; 0.03 eV in the final-state part alone), 0.03 eV for O (2%; 8 molecules; 0.05 eV in the final-state part alone) and 0.03 eV for Pt (2%; 3 molecules; 0.05 eV in the final-state part alone). In tests on Al, Cu or Ru, a line moved by 0.02 eV on average and 0.07 at most with the holes twice as far apart, at the same coverage (6 holes, in PBEsol); by 0.01 eV on average and 0.02 at most with a finer k-mesh (6 holes, in PBEsol); by 0.04 eV on average and 0.14 at most with a cutoff of 600 eV and exact projectors (6 holes, in r²SCAN). At the top of a tall species the holes' distance moved one by 0.11 eV. No thicker slab of a metal was tested. No shift of a surface species from a free molecule was checked against measurements, and such a one also has the error of the face's vacuum level. The lines are for this coverage, and include the field of the species in the other cells. In three PBEsol tests outside metals, a quarter of the coverage moved a line by 0.14 to 0.37 eV, or 14 to 27% of the species' change to the vacuum level. A line also depends on its structure: bonds 0.02 Å shorter moved one molecule's Hf 4f by 0.22 eV.", "doubts_on_the_structure": ["The program warned of the electronic state or energy of the lowest product (unconfirmed nonmagnetic state)."], "substrate": {"about": "Its own lines are of a hole in a supercell of 64 atoms of the bulk crystal, at the slab's calculated lattice. The scales' crystals have lattices of their own, so even a pure metal's line can differ a little from the one that sets its scale.", "binding_energy_eV": {"Pt 4f7/2": {"r²SCAN": 71.06, "RPBE": 71.06, "PBEsol": 71.06}}, "clean_face's_work_function_eV": {"r²SCAN": 5.79, "RPBE": 5.53, "PBEsol": 5.84}, "work_function_with_the_species_in_r²SCAN_eV": 6.08}, "lines": [{"line": "Mo 3d5/2", "atom": "Mo1", "which_is": "Mo in MoO2, bonded to 2 O, and to 4 Pt of the surface", "atoms_like_it_with_itself": 1, "bond_lengths_ang": {"O": [1.69, 1.7], "surface Pt": [2.49, 2.49, 3.18, 3.18]}, "height_over_the_clean_face's_outermost_heavy_atom_ang": 2.1, "binding_energy_eV": {"r²SCAN": 229.36, "RPBE": 229.18, "PBEsol": 229.12}, "shifts": [{"from": "free MoO2Cl2's Mo bonded to 2 O and 2 Cl", "eV": {"r²SCAN": -4.46, "RPBE": -4.44, "PBEsol": -4.18}, "initial-state_part_in_r²SCAN_eV": -1.09, "final-state_part_in_r²SCAN_eV": -3.37}], "in_r²SCAN": {"bader_charge_without_and_with_the_hole_e": [2.11, 1.66], "species'_gain_of_bader_electrons_with_the_hole": 1.19, "correction_for_the_hole's_images_already_included_eV": 0.0}}, {"line": "Cl 2p3/2", "atom": "Cl2", "which_is": "Cl, bonded to 3 Pt of the surface", "atoms_like_it_with_itself": 2, "bond_lengths_ang": {"surface Pt": [2.45, 2.47, 2.49]}, "height_over_the_clean_face's_outermost_heavy_atom_ang": 1.8, "binding_energy_eV": {"r²SCAN": 198.32, "RPBE": 198.43, "PBEsol": 198.48}, "shifts": [{"from": "free MoO2Cl2's Cl bonded to Mo", "eV": {"r²SCAN": -2.43, "RPBE": -2.47, "PBEsol": -2.25}, "initial-state_part_in_r²SCAN_eV": 1.01, "final-state_part_in_r²SCAN_eV": -3.44}], "in_r²SCAN": {"bader_charge_without_and_with_the_hole_e": [-0.28, 0.05], "species'_gain_of_bader_electrons_with_the_hole": 0.71, "correction_for_the_hole's_images_already_included_eV": 0.0}}, {"line": "O 1s", "atom": "O3", "which_is": "O in MoO2, bonded to Mo", "atoms_like_it_with_itself": 2, "bond_lengths_ang": {"Mo": [1.69]}, "height_over_the_clean_face's_outermost_heavy_atom_ang": 3.2, "binding_energy_eV": {"r²SCAN": 529.05, "RPBE": 529.12, "PBEsol": 529.24}, "shifts": [{"from": "free MoO2Cl2's O bonded to Mo", "eV": {"r²SCAN": -3.55, "RPBE": -3.59, "PBEsol": -3.39}, "initial-state_part_in_r²SCAN_eV": -0.79, "final-state_part_in_r²SCAN_eV": -2.76}], "in_r²SCAN": {"bader_charge_without_and_with_the_hole_e": [-0.8, -0.58], "species'_gain_of_bader_electrons_with_the_hole": 0.88, "correction_for_the_hole's_images_already_included_eV": -0.02}}, {"line": "Pt 4f7/2", "atom": "Pt4", "which_is": "surface Pt bonded to 9 Pt, and to Mo of the species", "atoms_like_it_with_itself": 2, "bond_lengths_ang": {"Pt": "2.71 to 2.85", "species Mo": [3.18]}, "height_over_the_clean_face's_outermost_heavy_atom_ang": 0.0, "binding_energy_eV": {"r²SCAN": 70.69, "RPBE": 70.67, "PBEsol": 70.67}, "shifts": [{"from": "the substrate's own line", "eV": {"r²SCAN": -0.37, "RPBE": -0.4, "PBEsol": -0.39}, "initial-state_part_in_r²SCAN_eV": -0.53, "final-state_part_in_r²SCAN_eV": 0.16}], "in_r²SCAN": {"bader_charge_without_and_with_the_hole_e": [-0.06, 0.01], "range_of_the_like_atoms'_initial-state_shifts_from_this_one_eV": [0.0, 0.08], "correction_for_the_hole's_images_already_included_eV": 0.0}}, {"line": "Pt 4f7/2", "atom": "Pt5", "which_is": "surface Pt bonded to 9 Pt, and to Mo of the species", "atoms_like_it_with_itself": 2, "bond_lengths_ang": {"Pt": "2.68 to 2.95", "species Mo": [2.49]}, "height_over_the_clean_face's_outermost_heavy_atom_ang": 0.1, "binding_energy_eV": {"r²SCAN": 71.51, "RPBE": 71.43, "PBEsol": 71.41}, "shifts": [{"from": "the substrate's own line", "eV": {"r²SCAN": 0.45, "RPBE": 0.37, "PBEsol": 0.34}, "initial-state_part_in_r²SCAN_eV": 0.07, "final-state_part_in_r²SCAN_eV": 0.38}], "in_r²SCAN": {"bader_charge_without_and_with_the_hole_e": [-0.26, -0.2], "correction_for_the_hole's_images_already_included_eV": 0.0}}, {"line": "Pt 4f7/2", "atom": "Pt6", "which_is": "surface Pt bonded to 9 Pt, and to Cl of the species", "atoms_like_it_with_itself": 6, "bond_lengths_ang": {"Pt": "2.67 to 2.96", "species Cl": [2.49]}, "height_over_the_clean_face's_outermost_heavy_atom_ang": 0.0, "binding_energy_eV": {"r²SCAN": 71.02, "RPBE": 70.98, "PBEsol": 70.99}, "shifts": [{"from": "the substrate's own line", "eV": {"r²SCAN": -0.04, "RPBE": -0.08, "PBEsol": -0.08}, "initial-state_part_in_r²SCAN_eV": -0.15, "final-state_part_in_r²SCAN_eV": 0.11}], "in_r²SCAN": {"bader_charge_without_and_with_the_hole_e": [0.06, 0.1], "correction_for_the_hole's_images_already_included_eV": 0.0}}], "agreement_of_the_functionals": {"shifts_whose_sign_they_agree_on": 5, "shifts_whose_sign_they_disagree_on": 0, "other_shifts_within_0.1_eV_of_zero_in_one_or_more": 1, "their_mean_span": "0.14 eV, or 8% of the shifts' mean size"}, "clean_face's_top_atoms'_binding_energies_in_r²SCAN_eV": ["Pt bonded to 9 Pt, 0.0 Å deep: 70.72", "Pt bonded to 12 Pt, 2.3 Å deep: 71.01"], "structure": {"about": "In Å, with z along the outward normal. The atoms with lines are numbered, and the rest of the species and the slab's nearest atoms follow.", "cell_ang": [[11.102, 0.0, 0.0], [-5.551, 9.615, 0.0], [0.0, 0.0, 21.0]], "atoms": ["Mo1 0.00 0.00 0.00", "Cl2 -2.04 -4.37 -0.34", "O3 1.13 0.65 1.08", "Pt4 -1.99 -1.15 -2.19", "Pt5 -0.66 1.33 -2.00", "Pt6 -3.34 1.30 -2.14", "O -1.29 -0.75 0.81", "Cl -4.80 0.41 -0.34", "Pt -3.50 -3.57 -2.14", "Pt -4.84 -1.25 -2.13", "Pt -2.07 -6.06 -2.14", "Pt -6.28 1.24 -2.14", "Pt -0.54 -3.54 -2.14", "Pt 0.82 -1.23 -2.00", "Pt -2.05 2.01 -4.38", "Pt 0.71 3.64 -2.14", "Pt -0.63 -0.36 -4.40", "Pt -2.03 3.68 -2.10", "Pt 2.07 1.19 -2.10", "Pt -2.04 -2.78 -4.42", "Pt -3.43 -0.37 -4.42", "Pt -4.78 3.65 -2.19", "Pt -4.81 2.02 -4.43", "Pt 0.72 2.02 -4.40"]}, "run_times": ["the ground state of a slab in VASP, in PBEsol and then RPBE and then r²SCAN (69 atoms): 1,680 s on 16 vCPUs (AMD EPYC).", "a core hole of a slab in VASP, in PBEsol and then RPBE and then r²SCAN, 6 runs (69 atoms): 1,222 to 3,663 s each on 16 vCPUs (AMD EPYC, Intel Xeon)."]}